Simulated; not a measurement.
{"formula": "BiRh(SeO3)3", "space_group": "P2_12_12_1", "property": "refractive index and optical absorption", "method": {"name": "r²SCAN with spin–orbit coupling, by independent particles, with the shift that would give HSE06's gap without the coupling, and without excitons, local fields or phonons", "program": "dft", "known_error": "In our tests it missed 15 measured gaps of compounds of Tl, Pb or Bi by 0.4 eV on average, mostly too low, and eight refractive indices were 4% too high."}, "notes": ["Each transition is smeared by 0.1 eV, which limits how well an onset is placed.", "If this gap lies between the filled and the empty d levels of Rh, excitations within that shell can absorb light far below it.", "The onsets share the error of HSE06's gap. In our tests on 13 compounds of Ru, Rh or Os without moments, to which it gave under 2.3 eV, HSE06's gap was always wider than the measured one, by 0.35 eV on average.", "The remaining notes are on the crystal's structure and ground state.", "In our tests on compounds of Rh, Ir, Pd, Pt or Au with oxygen or a halogen, the gap in r²SCAN was typically 30 to 50% narrower than HSE06's, which may itself be too wide.", "With spin–orbit coupling a gap in r²SCAN is usually too narrow, so it needn't be nearer the real one than the gap without."], "caution": "The crystal's structure or ground state is in some doubt; see the notes after the results.", "values": {"refractive_index_at_long_wavelengths": 2.07, "electronic_permittivity": 4.3, "refractive_index_at_589_nm": 2.14, "refractive_index_at_589_nm_by_polarisation": {"along a": 2.13, "along b": 2.17, "along c": 2.12}, "birefringence_at_long_wavelengths": 0.046, "birefringence_at_589_nm": 0.051, "abbe_number": 21, "onset_of_direct_absorption_at_1_per_μm_eV": 3.45, "onset_above_band_gap_eV": 0.31, "onset_of_direct_absorption_at_10_per_μm_eV": 4.05, "direct_absorption_at_589_nm_per_μm": 0, "efficiency_of_an_ideal_solar_cell_0.5_μm_thick_by_direct_absorption_percent": 1.6}, "structure": {"cell": {"a": 7.568, "b": 8.69, "c": 12.748}, "sites": [["Bi", "4a", 0.2213, 0.2038, 0.4721], ["Rh", "4a", 0.2478, 0.7761, 0.6722], ["Se", "4a", 0.0655, 0.4499, 0.6784], ["Se", "4a", 0.0693, 0.9033, 0.2253], ["Se", "4a", 0.0887, 0.4054, 0.9555], ["O", "4a", 0.0317, 0.6427, 0.6717], ["O", "4a", 0.0405, 0.0788, 0.1679], ["O", "4a", 0.0419, 0.3947, 0.5483], ["O", "4a", 0.0817, 0.6042, 0.9532], ["O", "4a", 0.1292, 0.3873, 0.0859], ["O", "4a", 0.1382, 0.8868, 0.5465], ["O", "4a", 0.1452, 0.3393, 0.2967], ["O", "4a", 0.1507, 0.9104, 0.7878], ["O", "4a", 0.1748, 0.7947, 0.1325]], "relaxed_in": "r²SCAN", "starting_structure": "a guess, made by putting other elements into another crystal's structure, and relaxing or resizing it with learned potentials"}, "ground_state": {"method": "r²SCAN", "program": "dft", "energy_above_hull_meV_per_atom": 0, "magnetic_order": "none"}, "notes_on_the_results": {"notes": ["Every transition is moved up by 1.47 eV, which without the coupling would make the least direct gap 3.41 eV, as in HSE06. The coupling narrows r²SCAN's least direct gap by 0.21 eV, to 1.72 eV, which the shift makes 3.20 eV. It narrows r²SCAN's band gap by 0.21 eV, and the same change turns the 3.35 eV in HSE06 into 3.14 eV.", "The polarisations' onsets lie close together: their spread, from where one reaches 1 per μm to where all do, is 0.08 eV.", "Up to 10 eV, the mean ε₂, smoothed by 0.1 eV, has peaks of 1.4 at 4.3 eV and 5.7 at 6.4 eV.", "Sunlight (AM1.5G) offers 1.2 mA/cm² above the band gap of 3.14 eV, of which a film 500 nm thick on a mirror, with no reflection at its front, absorbs 0.6 by direct transitions. With only the radiative loss of a perfect absorber with that gap, a film's efficiency would be 1.6%.", "Without the coupling, by the same functional and shift, absorption would reach 1 per μm at 3.64 eV, which is 0.29 eV above its band gap of 3.35 eV; the spread between polarisations would be 0.10 eV; the index at 589 nm would be 2.11; the Abbe number would be 24.3; a film's efficiency would be 0.9%.", "The remaining notes are on the crystal's structure and ground state.", "The ground state's band edges weren't searched for again with spin–orbit coupling, so its gap with that may be too wide."]}, "run_times": {"this_property": ["r²SCAN single point (56 atoms, 18 k-points): 21 s on 16 vCPUs (AMD EPYC).", "HSE06 single point with band energies (56 atoms, 12 k-points, bands at 7 k-points): 1.7 min on 32 vCPUs (AMD EPYC).", "r²SCAN+SOC single point with band energies (56 atoms, 18 k-points, with a search for the band edges over many further k-points): 2.0 min on 16 vCPUs (AMD EPYC).", "r²SCAN+SOC single point with independent-particle optics (56 atoms, 24 k-points, 192-point k-mesh for the optics, 926 bands): 24 min on 16 vCPUs (AMD EPYC).", "r²SCAN single point with independent-particle optics, 2 runs (56 atoms, 24 k-points, 463 bands): 1.7 min (12-point k-mesh for the optics, k·p interpolation between the k-points) and 4.1 min (192-point k-mesh for the optics) on 16 vCPUs (AMD EPYC).", "Together these used 9.4 vCPU-hours."]}}